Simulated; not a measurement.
{"material": "amorphous Zr₀.₆Ta₀.₄O₂.₂ on GaN", "family": "amorphous insulators on GaN and silicon carbide", "design": {"channel": "GaN", "host": "Zr", "guest": "Ta", "share": 0.4, "nitrogen": 0}, "what": "one periodic stack of partly crystallised Zr₀.₆Ta₀.₄O₂.₂ and GaN(0001), with two interfaces", "formula": "Ga120Ta12Zr18H18N120O75", "method": "Quenched from the melt with the learned potential PET-MAD, and partly relaxed in r²SCAN with the channel's inner planes held. The barriers use this stack's line-up, HSE06 edges for the channel, and dielectric-dependent PBE0 edges for the vibrating glass. The channel is two mirrored halves, whose backs are capped with hydrogen and face each other across a gap.", "check_against_measurements": {"summary": "Barriers for holes were compared with 18 photoemission values from three groups, mostly of simple oxides on GaN. A change of insulator within one group's values was 0.63 eV off, against 1.03 eV for predicting no change, but among the metal oxides alone it was hardly better than predicting no change. Barriers for electrons failed the same check (1.6 eV off, no better than no change), and oxynitrides, the interface's own dipole and the other properties are unchecked.", "properties": {"barrier for holes": {"bar": "missed, with an error in a change of 0.63 eV, where 0.5 was allowed and predicting no change gives 1.03", "least_change_taken_as_resolved": "0.65 eV"}}, "failed": {"barrier for electrons": "an error in a change of 1.63 eV, against a bar of 0.50 and 1.60 for predicting no change"}}, "known_limit": "Against 12 measured cases on GaN and SiC, ten of this method's conduction edges were within about 0.8 eV, as often high as low. MgO's was about 3 eV too low, and that of an oxide of Al and Ti 1.5 eV too high. So a change in the barrier for electrons between insulators was no better than predicting none.", "caveats": ["By our own rule, a cell is partly crystallised if its cations' strongest Bragg peak is over half a perfect crystal's. Glassy ones have 0.15 to 0.4 of it, and some lie between.", "The hybrid's gaps of these glasses can miss those of real films by about 2 eV either way. Silica's is 9.9 eV against a measured 8.9 (Afanas'ev and Stesmans, 2000), and MgO's barriers on GaN are 2.3 eV for holes and 0.1 for electrons, against a measured 1.2 and 2.8 (Supardan and colleagues, 2019)."], "against_photoemission": "This very pair wasn't compared. In the check's ZrO₂ on GaN, the insulator's conduction edge over the channel's valence edge is 0.32 eV below one group's measured value, and the barrier for holes is 0.75 eV above one group's measured value. This design may miss by another amount.", "quench_ps": 13.8, "partly_crystallised": true, "strongest_bragg_peak_of_the_cations": 0.525, "barriers_ev": {"electrons": 1.565, "holes": 0.768}, "r2scan_gap_at_one_k_point_ev": 2.037, "largest_force_left_ev_angstrom": 0.043, "structure_from_learned_potential": {"lattice_angstrom": [[9.567, 5.524, 0.0], [-9.567, 5.524, 0.0], [0.0, 0.0, 44.304]], "sites_fractional": [["Ga", 0.9983, 0.5022, 0.6335], ["Ga", 0.1654, 0.8322, 0.634], ["Ga", 0.9965, 0.0007, 0.6262], ["Ga", 0.1626, 0.3377, 0.6348], ["Ga", 0.3306, 0.6672, 0.6337], ["Ga", 0.3307, 0.1644, 0.6322], ["Ga", 0.4975, 0.501, 0.6326], ["Ga", 0.6616, 0.8317, 0.6328], ["Ga", 0.4978, 0.9994, 0.6315], ["Ga", 0.6622, 0.3321, 0.6338], ["Ga", 0.8253, 0.6626, 0.6332], ["Ga", 0.8323, 0.1736, 0.6335], ["N", 0.1634, 0.668, 0.6186], ["N", 0.3285, 0.9979, 0.6181], ["N", 0.1645, 0.1692, 0.6195], ["N", 0.33, 0.4998, 0.6192], ["N", 0.4965, 0.8328, 0.6183], ["N", 0.4957, 0.332, 0.6186], ["N", 0.6635, 0.6665, 0.6176], ["N", 0.8302, 0.0031, 0.6193], ["N", 0.6636, 0.1669, 0.6187], ["N", 0.83, 0.4983, 0.6188], ["N", 0.9968, 0.8322, 0.62], ["N", 0.9991, 0.3373, 0.6182], ["Ga", 0.1662, 0.6665, 0.5748], ["Ga", 0.3326, 0.9993, 0.5744], ["Ga", 0.1683, 0.1693, 0.5742], ["Ga", 0.3329, 0.5001, 0.5751], ["Ga", 0.499, 0.8327, 0.5746], ["Ga", 0.5003, 0.3337, 0.5747], ["Ga", 0.6662, 0.6662, 0.5743], ["Ga", 0.831, 0.0005, 0.5741], ["Ga", 0.6664, 0.1673, 0.5747], ["Ga", 0.8331, 0.4992, 0.5749], ["Ga", 0.9998, 0.8311, 0.5743], ["Ga", 0.0003, 0.3344, 0.5747], ["N", 0.0, 0.5, 0.5602], ["N", 0.1667, 0.8333, 0.5602], ["N", 0.0, 0.0, 0.5602], ["N", 0.1667, 0.3333, 0.5602], ["N", 0.3333, 0.6667, 0.5602], ["N", 0.3333, 0.1667, 0.5602], ["N", 0.5, 0.5, 0.5602], ["N", 0.6667, 0.8333, 0.5602], ["N", 0.5, 0.0, 0.5602], ["N", 0.6667, 0.3333, 0.5602], ["N", 0.8333, 0.6667, 0.5602], ["N", 0.8333, 0.1667, 0.5602], ["Ga", 0.0, 0.5, 0.5161], ["Ga", 0.1667, 0.8333, 0.5161], ["Ga", 0.0, 0.0, 0.5161], ["Ga", 0.1667, 0.3333, 0.5161], ["Ga", 0.3333, 0.6667, 0.5161], ["Ga", 0.3333, 0.1667, 0.5161], ["Ga", 0.5, 0.5, 0.5161], ["Ga", 0.6667, 0.8333, 0.5161], ["Ga", 0.5, 0.0, 0.5161], ["Ga", 0.6667, 0.3333, 0.5161], ["Ga", 0.8333, 0.6667, 0.5161], ["Ga", 0.8333, 0.1667, 0.5161], ["N", 0.1667, 0.6667, 0.5016], ["N", 0.3333, 1.0, 0.5016], ["N", 0.1667, 0.1667, 0.5016], ["N", 0.3333, 0.5, 0.5016], ["N", 0.5, 0.8333, 0.5016], ["N", 0.5, 0.3333, 0.5016], ["N", 0.6667, 0.6667, 0.5016], ["N", 0.8333, 1.0, 0.5016], ["N", 0.6667, 0.1667, 0.5016], ["N", 0.8333, 0.5, 0.5016], ["N", 0.0, 0.8333, 0.5016], ["N", 1.0, 0.3333, 0.5016], ["Ga", 0.1667, 0.6667, 0.4574], ["Ga", 0.3333, 1.0, 0.4574], ["Ga", 0.1667, 0.1667, 0.4574], ["Ga", 0.3333, 0.5, 0.4574], ["Ga", 0.5, 0.8333, 0.4574], ["Ga", 0.5, 0.3333, 0.4574], ["Ga", 0.6667, 0.6667, 0.4574], ["Ga", 0.8333, 1.0, 0.4574], ["Ga", 0.6667, 0.1667, 0.4574], ["Ga", 0.8333, 0.5, 0.4574], ["Ga", 0.0, 0.8333, 0.4574], ["Ga", 1.0, 0.3333, 0.4574], ["N", 0.0, 0.5, 0.443], ["N", 0.1667, 0.8333, 0.443], ["N", 0.0, 0.0, 0.443], ["N", 0.1667, 0.3333, 0.443], ["N", 0.3333, 0.6667, 0.443], ["N", 0.3333, 0.1667, 0.443], ["N", 0.5, 0.5, 0.443], ["N", 0.6667, 0.8333, 0.443], ["N", 0.5, 0.0, 0.443], ["N", 0.6667, 0.3333, 0.443], ["N", 0.8333, 0.6667, 0.443], ["N", 0.8333, 0.1667, 0.443], ["Ga", 0.0, 0.5, 0.3988], ["Ga", 0.1667, 0.8333, 0.3988], ["Ga", 0.0, 0.0, 0.3988], ["Ga", 0.1667, 0.3333, 0.3988], ["Ga", 0.3333, 0.6667, 0.3988], ["Ga", 0.3333, 0.1667, 0.3988], ["Ga", 0.5, 0.5, 0.3988], ["Ga", 0.6667, 0.8333, 0.3988], ["Ga", 0.5, 0.0, 0.3988], ["Ga", 0.6667, 0.3333, 0.3988], ["Ga", 0.8333, 0.6667, 0.3988], ["Ga", 0.8333, 0.1667, 0.3988], ["N", 0.1667, 0.6667, 0.3844], ["N", 0.3333, 1.0, 0.3844], ["N", 0.1667, 0.1667, 0.3844], ["N", 0.3333, 0.5, 0.3844], ["N", 0.5, 0.8333, 0.3844], ["N", 0.5, 0.3333, 0.3844], ["N", 0.6667, 0.6667, 0.3844], ["N", 0.8333, 1.0, 0.3844], ["N", 0.6667, 0.1667, 0.3844], ["N", 0.8333, 0.5, 0.3844], ["N", 0.0, 0.8333, 0.3844], ["N", 1.0, 0.3333, 0.3844], ["H", 0.3333, 1.0, 0.3613], ["H", 0.1667, 0.1667, 0.3613], ["H", 0.3333, 0.5, 0.3613], ["H", 0.5, 0.8333, 0.3613], ["H", 0.6667, 0.6667, 0.3613], ["H", 0.6667, 0.1667, 0.3613], ["H", 0.8333, 0.5, 0.3613], ["H", 0.0, 0.8333, 0.3613], ["H", 1.0, 0.3333, 0.3613], ["Ga", 0.0021, 0.5063, 0.0], ["Ga", 0.1684, 0.8389, 0.0039], ["Ga", 0.9986, 0.9994, 0.9992], ["Ga", 0.1723, 0.3335, 0.999], ["Ga", 0.3317, 0.6657, 0.001], ["Ga", 0.3371, 0.165, 0.0021], ["Ga", 0.4998, 0.4988, 0.0007], ["Ga", 0.6637, 0.8307, 0.9993], ["Ga", 0.5052, 0.0019, 0.9974], ["Ga", 0.6686, 0.3382, 0.9999], ["Ga", 0.8341, 0.6708, 0.9995], ["Ga", 0.8388, 0.1772, 0.9968], ["N", 0.1674, 0.6693, 0.0152], ["N", 0.3412, 0.0013, 0.015], ["N", 0.167, 0.164, 0.0144], ["N", 0.3333, 0.4984, 0.0152], ["N", 0.5001, 0.8347, 0.0139], ["N", 0.5029, 0.3348, 0.0153], ["N", 0.6665, 0.6657, 0.0145], ["N", 0.8305, 0.0044, 0.0124], ["N", 0.6706, 0.1705, 0.0129], ["N", 0.8352, 0.5048, 0.0146], ["N", 0.9976, 0.8361, 0.0158], ["N", 0.0063, 0.3391, 0.0131], ["Ga", 0.1667, 0.6662, 0.059], ["Ga", 0.3356, 0.0005, 0.0589], ["Ga", 0.1662, 0.166, 0.0584], ["Ga", 0.3331, 0.4993, 0.0587], ["Ga", 0.5004, 0.8341, 0.058], ["Ga", 0.5011, 0.3341, 0.0589], ["Ga", 0.6669, 0.6665, 0.0584], ["Ga", 0.8327, 0.001, 0.0574], ["Ga", 0.6675, 0.1669, 0.0575], ["Ga", 0.8336, 0.501, 0.0584], ["Ga", 0.9987, 0.8337, 0.0591], ["Ga", 0.0009, 0.3339, 0.0578], ["N", 0.0, 0.5, 0.0731], ["N", 0.1667, 0.8333, 0.0731], ["N", 0.0, 0.0, 0.0731], ["N", 0.1667, 0.3333, 0.0731], ["N", 0.3333, 0.6667, 0.0731], ["N", 0.3333, 0.1667, 0.0731], ["N", 0.5, 0.5, 0.0731], ["N", 0.6667, 0.8333, 0.0731], ["N", 0.5, 0.0, 0.0731], ["N", 0.6667, 0.3333, 0.0731], ["N", 0.8333, 0.6667, 0.0731], ["N", 0.8333, 0.1667, 0.0731], ["Ga", 0.0, 0.5, 0.1172], ["Ga", 0.1667, 0.8333, 0.1172], ["Ga", 0.0, 0.0, 0.1172], ["Ga", 0.1667, 0.3333, 0.1172], ["Ga", 0.3333, 0.6667, 0.1172], ["Ga", 0.3333, 0.1667, 0.1172], ["Ga", 0.5, 0.5, 0.1172], ["Ga", 0.6667, 0.8333, 0.1172], ["Ga", 0.5, 0.0, 0.1172], ["Ga", 0.6667, 0.3333, 0.1172], ["Ga", 0.8333, 0.6667, 0.1172], ["Ga", 0.8333, 0.1667, 0.1172], ["N", 0.1667, 0.6667, 0.1317], ["N", 0.3333, 1.0, 0.1317], ["N", 0.1667, 0.1667, 0.1317], ["N", 0.3333, 0.5, 0.1317], ["N", 0.5, 0.8333, 0.1317], ["N", 0.5, 0.3333, 0.1317], ["N", 0.6667, 0.6667, 0.1317], ["N", 0.8333, 1.0, 0.1317], ["N", 0.6667, 0.1667, 0.1317], ["N", 0.8333, 0.5, 0.1317], ["N", 0.0, 0.8333, 0.1317], ["N", 1.0, 0.3333, 0.1317], ["Ga", 0.1667, 0.6667, 0.1759], ["Ga", 0.3333, 1.0, 0.1759], ["Ga", 0.1667, 0.1667, 0.1759], ["Ga", 0.3333, 0.5, 0.1759], ["Ga", 0.5, 0.8333, 0.1759], ["Ga", 0.5, 0.3333, 0.1759], ["Ga", 0.6667, 0.6667, 0.1759], ["Ga", 0.8333, 1.0, 0.1759], ["Ga", 0.6667, 0.1667, 0.1759], ["Ga", 0.8333, 0.5, 0.1759], ["Ga", 0.0, 0.8333, 0.1759], ["Ga", 1.0, 0.3333, 0.1759], ["N", 0.0, 0.5, 0.1903], ["N", 0.1667, 0.8333, 0.1903], ["N", 0.0, 0.0, 0.1903], ["N", 0.1667, 0.3333, 0.1903], ["N", 0.3333, 0.6667, 0.1903], ["N", 0.3333, 0.1667, 0.1903], ["N", 0.5, 0.5, 0.1903], ["N", 0.6667, 0.8333, 0.1903], ["N", 0.5, 0.0, 0.1903], ["N", 0.6667, 0.3333, 0.1903], ["N", 0.8333, 0.6667, 0.1903], ["N", 0.8333, 0.1667, 0.1903], ["Ga", 0.0, 0.5, 0.2345], ["Ga", 0.1667, 0.8333, 0.2345], ["Ga", 0.0, 0.0, 0.2345], ["Ga", 0.1667, 0.3333, 0.2345], ["Ga", 0.3333, 0.6667, 0.2345], ["Ga", 0.3333, 0.1667, 0.2345], ["Ga", 0.5, 0.5, 0.2345], ["Ga", 0.6667, 0.8333, 0.2345], ["Ga", 0.5, 0.0, 0.2345], ["Ga", 0.6667, 0.3333, 0.2345], ["Ga", 0.8333, 0.6667, 0.2345], ["Ga", 0.8333, 0.1667, 0.2345], ["N", 0.1667, 0.6667, 0.2489], ["N", 0.3333, 1.0, 0.2489], ["N", 0.1667, 0.1667, 0.2489], ["N", 0.3333, 0.5, 0.2489], ["N", 0.5, 0.8333, 0.2489], ["N", 0.5, 0.3333, 0.2489], ["N", 0.6667, 0.6667, 0.2489], ["N", 0.8333, 1.0, 0.2489], ["N", 0.6667, 0.1667, 0.2489], ["N", 0.8333, 0.5, 0.2489], ["N", 0.0, 0.8333, 0.2489], ["N", 1.0, 0.3333, 0.2489], ["H", 0.3333, 1.0, 0.272], ["H", 0.1667, 0.1667, 0.272], ["H", 0.3333, 0.5, 0.272], ["H", 0.5, 0.8333, 0.272], ["H", 0.6667, 0.6667, 0.272], ["H", 0.6667, 0.1667, 0.272], ["H", 0.8333, 0.5, 0.272], ["H", 0.0, 0.8333, 0.272], ["H", 1.0, 0.3333, 0.272], ["O", 0.1873, 0.7373, 0.9164], ["Zr", 0.4746, 0.3327, 0.7006], ["O", 0.8942, 0.5498, 0.9022], ["O", 0.4363, 0.9924, 0.8905], ["O", 0.4975, 0.4942, 0.6743], ["O", 0.15, 0.2241, 0.8532], ["O", 0.1962, 0.1682, 0.911], ["Ta", 0.9875, 0.305, 0.7022], ["O", 0.1164, 0.4825, 0.7268], ["O", 0.2518, 0.597, 0.8844], ["O", 0.8048, 0.643, 0.674], ["O", 0.6718, 0.0819, 0.7913], ["O", 0.6518, 0.3422, 0.6754], ["O", 0.654, 0.8155, 0.6729], ["Zr", 0.6487, 0.6815, 0.7016], ["O", 0.7765, 0.3849, 0.7865], ["O", 0.9702, 0.997, 0.9579], ["Zr", 0.4663, 0.6454, 0.9339], ["Zr", 0.9569, 0.4581, 0.7654], ["O", 0.9841, 0.8152, 0.9071], ["O", 0.6944, 0.3621, 0.9588], ["O", 0.3673, 0.1776, 0.961], ["Ta", 0.2191, 0.4198, 0.8752], ["O", 0.1486, 0.8514, 0.9635], ["O", 0.4467, 0.1459, 0.7248], ["Ta", 0.7136, 0.0348, 0.8348], ["O", 0.9433, 0.0113, 0.8964], ["O", 0.7674, 0.0051, 0.9298], ["O", 0.4783, 0.3235, 0.7857], ["O", 0.8855, 0.2439, 0.9554], ["O", 0.9009, 0.1319, 0.8231], ["O", 0.3247, 0.1172, 0.8621], ["O", 0.6381, 0.6191, 0.7916], ["O", 0.1598, 0.835, 0.8674], ["O", 0.7562, 0.6323, 0.8514], ["Ta", 0.344, 0.9943, 0.6975], ["O", 0.299, 0.4739, 0.7895], ["O", 0.9807, 0.2962, 0.7779], ["O", 0.4755, 0.8082, 0.9076], ["O", 0.3284, 0.6417, 0.9606], ["Ta", 0.3476, 0.2984, 0.9359], ["O", 0.8907, 0.9281, 0.7748], ["O", 0.4283, 0.7617, 0.7831], ["O", 0.6473, 0.4857, 0.7236], ["Zr", 0.8176, 0.8374, 0.9281], ["Zr", 0.827, 0.3706, 0.9312], ["O", 0.8368, 0.7958, 0.7227], ["Zr", 0.4739, 0.503, 0.7672], ["Zr", 0.8386, 0.0752, 0.7646], ["O", 0.9971, 0.5183, 0.6758], ["Ta", 0.9471, 0.6815, 0.8657], ["O", 0.4706, 0.474, 0.959], ["O", 0.9819, 0.5839, 0.84], ["O", 0.8554, 0.7025, 0.9574], ["O", 0.1791, 0.8413, 0.6766], ["Zr", 0.1105, 0.2736, 0.8112], ["O", 0.6646, 0.9762, 0.7401], ["O", 0.6929, 0.0079, 0.8755], ["Ta", 0.3009, 0.7933, 0.8814], ["O", 0.5366, 0.0074, 0.956], ["O", 0.6815, 0.862, 0.822], ["O", 0.1308, 0.3265, 0.6754], ["O", 0.8529, 0.3578, 0.7255], ["O", 0.3644, 0.459, 0.9072], ["O", 0.4313, 0.0692, 0.7824], ["O", 0.9568, 0.1576, 0.7268], ["O", 0.5057, 0.6302, 0.733], ["O", 0.3009, 0.6602, 0.674], ["O", 0.5926, 0.1281, 0.8414], ["O", 0.9301, 0.7238, 0.7855], ["Ta", 0.5049, 0.1865, 0.8749], ["O", 0.0545, 0.3261, 0.8997], ["O", 0.6688, 0.2055, 0.9051], ["O", 0.9897, 0.5374, 0.9581], ["O", 0.9862, 0.6536, 0.7303], ["O", 0.1363, 0.6186, 0.7849], ["Zr", 0.4968, 0.94, 0.7622], ["O", 0.4793, 0.0036, 0.6729], ["Zr", 0.3148, 0.1526, 0.7634], ["Zr", 0.5649, 0.5071, 0.8736], ["O", 0.1599, 0.4586, 0.8352], ["O", 0.6489, 0.672, 0.9048], ["O", 0.1718, 0.1624, 0.7884], ["O", 0.4969, 0.3244, 0.903], ["O", 0.8453, 0.2108, 0.6735], ["Zr", 0.5986, 0.254, 0.8047], ["O", 0.4102, 0.4938, 0.8517], ["O", 0.3354, 0.7608, 0.8395], ["O", 0.3312, 0.1507, 0.6742], ["O", 0.3354, 0.8536, 0.726], ["Zr", 0.8013, 0.7713, 0.8119], ["O", 0.6419, 0.776, 0.9588], ["O", 0.3545, 0.3217, 0.7359], ["O", 0.9707, 0.869, 0.8443], ["Ta", 0.0302, 0.713, 0.9378], ["Zr", 0.1085, 0.0227, 0.8728], ["Zr", 0.0005, 0.1627, 0.9293], ["O", 0.5852, 0.3468, 0.8472], ["Ta", 0.6056, 0.0053, 0.9174], ["O", 0.1591, 0.9677, 0.7399], ["Zr", 0.8144, 0.4972, 0.701], ["Ta", 0.9742, 0.8194, 0.7492], ["O", 0.1837, 0.2968, 0.9576], ["Zr", 0.1781, 0.6594, 0.7043], ["Ta", 0.2773, 0.627, 0.8077]]}, "structure_after_r2scan": {"lattice_angstrom": [[9.567, 5.524, 0.0], [-9.567, 5.524, 0.0], [0.0, 0.0, 44.304]], "sites_fractional": [["Ga", 0.9987, 0.5015, 0.6337], ["Ga", 0.1659, 0.8316, 0.6342], ["Ga", 0.9968, 0.0001, 0.6269], ["Ga", 0.1627, 0.3363, 0.6349], ["Ga", 0.3308, 0.6661, 0.6341], ["Ga", 0.331, 0.1633, 0.6325], ["Ga", 0.4977, 0.5, 0.6331], ["Ga", 0.662, 0.831, 0.6334], ["Ga", 0.4988, 0.9987, 0.6316], ["Ga", 0.663, 0.3315, 0.6342], ["Ga", 0.8255, 0.6616, 0.6334], ["Ga", 0.8325, 0.1725, 0.6338], ["N", 0.1639, 0.6674, 0.6187], ["N", 0.3293, 0.9972, 0.6182], ["N", 0.165, 0.1683, 0.6196], ["N", 0.3303, 0.4988, 0.6194], ["N", 0.4968, 0.8318, 0.6185], ["N", 0.4964, 0.3314, 0.6189], ["N", 0.6636, 0.6656, 0.6179], ["N", 0.8305, 0.0022, 0.6194], ["N", 0.6643, 0.1666, 0.6188], ["N", 0.8305, 0.4976, 0.6189], ["N", 0.9973, 0.8316, 0.6201], ["N", 0.9995, 0.3365, 0.6183], ["Ga", 0.1663, 0.6664, 0.575], ["Ga", 0.3328, 0.9993, 0.5745], ["Ga", 0.1683, 0.1691, 0.5744], ["Ga", 0.333, 0.5001, 0.5753], ["Ga", 0.499, 0.8325, 0.5748], ["Ga", 0.5004, 0.3337, 0.5749], ["Ga", 0.6661, 0.6661, 0.5746], ["Ga", 0.8311, 0.0004, 0.5744], ["Ga", 0.6665, 0.1673, 0.5749], ["Ga", 0.8331, 0.499, 0.5751], ["Ga", 0.9998, 0.8312, 0.5745], ["Ga", 0.0003, 0.3344, 0.5749], ["N", 0.0, 0.5, 0.5602], ["N", 0.1667, 0.8333, 0.5602], ["N", 0.0, 0.0, 0.5602], ["N", 0.1667, 0.3333, 0.5602], ["N", 0.3333, 0.6667, 0.5602], ["N", 0.3333, 0.1667, 0.5602], ["N", 0.5, 0.5, 0.5602], ["N", 0.6667, 0.8333, 0.5602], ["N", 0.5, 0.0, 0.5602], ["N", 0.6667, 0.3333, 0.5602], ["N", 0.8333, 0.6667, 0.5602], ["N", 0.8333, 0.1667, 0.5602], ["Ga", 0.0, 0.5, 0.5161], ["Ga", 0.1667, 0.8333, 0.5161], ["Ga", 0.0, 0.0, 0.5161], ["Ga", 0.1667, 0.3333, 0.5161], ["Ga", 0.3333, 0.6667, 0.5161], ["Ga", 0.3333, 0.1667, 0.5161], ["Ga", 0.5, 0.5, 0.5161], ["Ga", 0.6667, 0.8333, 0.5161], ["Ga", 0.5, 0.0, 0.5161], ["Ga", 0.6667, 0.3333, 0.5161], ["Ga", 0.8333, 0.6667, 0.5161], ["Ga", 0.8333, 0.1667, 0.5161], ["N", 0.1667, 0.6667, 0.5016], ["N", 0.3333, 1.0, 0.5016], ["N", 0.1667, 0.1667, 0.5016], ["N", 0.3333, 0.5, 0.5016], ["N", 0.5, 0.8333, 0.5016], ["N", 0.5, 0.3333, 0.5016], ["N", 0.6667, 0.6667, 0.5016], ["N", 0.8333, 1.0, 0.5016], ["N", 0.6667, 0.1667, 0.5016], ["N", 0.8333, 0.5, 0.5016], ["N", 0.0, 0.8333, 0.5016], ["N", 1.0, 0.3333, 0.5016], ["Ga", 0.1667, 0.6667, 0.4574], ["Ga", 0.3333, 1.0, 0.4574], ["Ga", 0.1667, 0.1667, 0.4574], ["Ga", 0.3333, 0.5, 0.4574], ["Ga", 0.5, 0.8333, 0.4574], ["Ga", 0.5, 0.3333, 0.4574], ["Ga", 0.6667, 0.6667, 0.4574], ["Ga", 0.8333, 1.0, 0.4574], ["Ga", 0.6667, 0.1667, 0.4574], ["Ga", 0.8333, 0.5, 0.4574], ["Ga", 0.0, 0.8333, 0.4574], ["Ga", 1.0, 0.3333, 0.4574], ["N", 0.0, 0.5, 0.443], ["N", 0.1667, 0.8333, 0.443], ["N", 0.0, 0.0, 0.443], ["N", 0.1667, 0.3333, 0.443], ["N", 0.3333, 0.6667, 0.443], ["N", 0.3333, 0.1667, 0.443], ["N", 0.5, 0.5, 0.443], ["N", 0.6667, 0.8333, 0.443], ["N", 0.5, 0.0, 0.443], ["N", 0.6667, 0.3333, 0.443], ["N", 0.8333, 0.6667, 0.443], ["N", 0.8333, 0.1667, 0.443], ["Ga", 0.0, 0.5, 0.3988], ["Ga", 0.1667, 0.8333, 0.3988], ["Ga", 0.0, 0.0, 0.3988], ["Ga", 0.1667, 0.3333, 0.3988], ["Ga", 0.3333, 0.6667, 0.3988], ["Ga", 0.3333, 0.1667, 0.3988], ["Ga", 0.5, 0.5, 0.3988], ["Ga", 0.6667, 0.8333, 0.3988], ["Ga", 0.5, 0.0, 0.3988], ["Ga", 0.6667, 0.3333, 0.3988], ["Ga", 0.8333, 0.6667, 0.3988], ["Ga", 0.8333, 0.1667, 0.3988], ["N", 0.1667, 0.6667, 0.3844], ["N", 0.3333, 1.0, 0.3844], ["N", 0.1667, 0.1667, 0.3844], ["N", 0.3333, 0.5, 0.3844], ["N", 0.5, 0.8333, 0.3844], ["N", 0.5, 0.3333, 0.3844], ["N", 0.6667, 0.6667, 0.3844], ["N", 0.8333, 1.0, 0.3844], ["N", 0.6667, 0.1667, 0.3844], ["N", 0.8333, 0.5, 0.3844], ["N", 0.0, 0.8333, 0.3844], ["N", 1.0, 0.3333, 0.3844], ["H", 0.3333, 1.0, 0.3613], ["H", 0.1667, 0.1667, 0.3613], ["H", 0.3333, 0.5, 0.3613], ["H", 0.5, 0.8333, 0.3613], ["H", 0.6667, 0.6667, 0.3613], ["H", 0.6667, 0.1667, 0.3613], ["H", 0.8333, 0.5, 0.3613], ["H", 0.0, 0.8333, 0.3613], ["H", 1.0, 0.3333, 0.3613], ["Ga", 0.0034, 0.5047, 0.0004], ["Ga", 0.1697, 0.8375, 0.0041], ["Ga", 0.9998, 0.9982, 0.9993], ["Ga", 0.1737, 0.3319, 0.999], ["Ga", 0.3336, 0.6646, 0.0009], ["Ga", 0.3384, 0.1642, 0.0025], ["Ga", 0.5009, 0.4976, 0.0007], ["Ga", 0.6646, 0.829, 0.999], ["Ga", 0.5071, 0.0012, 0.9975], ["Ga", 0.67, 0.3371, 0.0001], ["Ga", 0.8356, 0.6698, 0.9998], ["Ga", 0.8398, 0.1753, 0.9971], ["N", 0.169, 0.668, 0.0152], ["N", 0.3425, 0.0002, 0.0151], ["N", 0.1683, 0.163, 0.0145], ["N", 0.3346, 0.4972, 0.0152], ["N", 0.5018, 0.8338, 0.0139], ["N", 0.5042, 0.3341, 0.0154], ["N", 0.6678, 0.6648, 0.0145], ["N", 0.8315, 0.0027, 0.0125], ["N", 0.672, 0.1696, 0.0131], ["N", 0.8367, 0.504, 0.0148], ["N", 0.9993, 0.8353, 0.0159], ["N", 0.0078, 0.3378, 0.0132], ["Ga", 0.1669, 0.6661, 0.059], ["Ga", 0.3358, 0.0004, 0.0589], ["Ga", 0.1663, 0.166, 0.0584], ["Ga", 0.3331, 0.4991, 0.0587], ["Ga", 0.5006, 0.834, 0.058], ["Ga", 0.5012, 0.3342, 0.0589], ["Ga", 0.667, 0.6664, 0.0584], ["Ga", 0.8326, 0.0007, 0.0574], ["Ga", 0.6675, 0.1668, 0.0576], ["Ga", 0.8336, 0.5009, 0.0585], ["Ga", 0.9988, 0.8337, 0.0591], ["Ga", 0.0012, 0.3337, 0.0578], ["N", 0.0, 0.5, 0.0731], ["N", 0.1667, 0.8333, 0.0731], ["N", 0.0, 0.0, 0.0731], ["N", 0.1667, 0.3333, 0.0731], ["N", 0.3333, 0.6667, 0.0731], ["N", 0.3333, 0.1667, 0.0731], ["N", 0.5, 0.5, 0.0731], ["N", 0.6667, 0.8333, 0.0731], ["N", 0.5, 0.0, 0.0731], ["N", 0.6667, 0.3333, 0.0731], ["N", 0.8333, 0.6667, 0.0731], ["N", 0.8333, 0.1667, 0.0731], ["Ga", 0.0, 0.5, 0.1172], ["Ga", 0.1667, 0.8333, 0.1172], ["Ga", 0.0, 0.0, 0.1172], ["Ga", 0.1667, 0.3333, 0.1172], ["Ga", 0.3333, 0.6667, 0.1172], ["Ga", 0.3333, 0.1667, 0.1172], ["Ga", 0.5, 0.5, 0.1172], ["Ga", 0.6667, 0.8333, 0.1172], ["Ga", 0.5, 0.0, 0.1172], ["Ga", 0.6667, 0.3333, 0.1172], ["Ga", 0.8333, 0.6667, 0.1172], ["Ga", 0.8333, 0.1667, 0.1172], ["N", 0.1667, 0.6667, 0.1317], ["N", 0.3333, 1.0, 0.1317], ["N", 0.1667, 0.1667, 0.1317], ["N", 0.3333, 0.5, 0.1317], ["N", 0.5, 0.8333, 0.1317], ["N", 0.5, 0.3333, 0.1317], ["N", 0.6667, 0.6667, 0.1317], ["N", 0.8333, 1.0, 0.1317], ["N", 0.6667, 0.1667, 0.1317], ["N", 0.8333, 0.5, 0.1317], ["N", 0.0, 0.8333, 0.1317], ["N", 1.0, 0.3333, 0.1317], ["Ga", 0.1667, 0.6667, 0.1759], ["Ga", 0.3333, 1.0, 0.1759], ["Ga", 0.1667, 0.1667, 0.1759], ["Ga", 0.3333, 0.5, 0.1759], ["Ga", 0.5, 0.8333, 0.1759], ["Ga", 0.5, 0.3333, 0.1759], ["Ga", 0.6667, 0.6667, 0.1759], ["Ga", 0.8333, 1.0, 0.1759], ["Ga", 0.6667, 0.1667, 0.1759], ["Ga", 0.8333, 0.5, 0.1759], ["Ga", 0.0, 0.8333, 0.1759], ["Ga", 1.0, 0.3333, 0.1759], ["N", 0.0, 0.5, 0.1903], ["N", 0.1667, 0.8333, 0.1903], ["N", 0.0, 0.0, 0.1903], ["N", 0.1667, 0.3333, 0.1903], ["N", 0.3333, 0.6667, 0.1903], ["N", 0.3333, 0.1667, 0.1903], ["N", 0.5, 0.5, 0.1903], ["N", 0.6667, 0.8333, 0.1903], ["N", 0.5, 0.0, 0.1903], ["N", 0.6667, 0.3333, 0.1903], ["N", 0.8333, 0.6667, 0.1903], ["N", 0.8333, 0.1667, 0.1903], ["Ga", 0.0, 0.5, 0.2345], ["Ga", 0.1667, 0.8333, 0.2345], ["Ga", 0.0, 0.0, 0.2345], ["Ga", 0.1667, 0.3333, 0.2345], ["Ga", 0.3333, 0.6667, 0.2345], ["Ga", 0.3333, 0.1667, 0.2345], ["Ga", 0.5, 0.5, 0.2345], ["Ga", 0.6667, 0.8333, 0.2345], ["Ga", 0.5, 0.0, 0.2345], ["Ga", 0.6667, 0.3333, 0.2345], ["Ga", 0.8333, 0.6667, 0.2345], ["Ga", 0.8333, 0.1667, 0.2345], ["N", 0.1667, 0.6667, 0.2489], ["N", 0.3333, 1.0, 0.2489], ["N", 0.1667, 0.1667, 0.2489], ["N", 0.3333, 0.5, 0.2489], ["N", 0.5, 0.8333, 0.2489], ["N", 0.5, 0.3333, 0.2489], ["N", 0.6667, 0.6667, 0.2489], ["N", 0.8333, 1.0, 0.2489], ["N", 0.6667, 0.1667, 0.2489], ["N", 0.8333, 0.5, 0.2489], ["N", 0.0, 0.8333, 0.2489], ["N", 1.0, 0.3333, 0.2489], ["H", 0.3333, 1.0, 0.272], ["H", 0.1667, 0.1667, 0.272], ["H", 0.3333, 0.5, 0.272], ["H", 0.5, 0.8333, 0.272], ["H", 0.6667, 0.6667, 0.272], ["H", 0.6667, 0.1667, 0.272], ["H", 0.8333, 0.5, 0.272], ["H", 0.0, 0.8333, 0.272], ["H", 1.0, 0.3333, 0.272], ["O", 0.1872, 0.7297, 0.9163], ["Zr", 0.4771, 0.3294, 0.7008], ["O", 0.8946, 0.5452, 0.903], ["O", 0.439, 0.9889, 0.8909], ["O", 0.4984, 0.4917, 0.6747], ["O", 0.1522, 0.2212, 0.8533], ["O", 0.1992, 0.1634, 0.9112], ["Ta", 0.9891, 0.3019, 0.7023], ["O", 0.1184, 0.4795, 0.7266], ["O", 0.262, 0.5949, 0.8856], ["O", 0.8048, 0.639, 0.674], ["O", 0.6761, 0.0786, 0.7911], ["O", 0.6541, 0.3398, 0.6757], ["O", 0.6557, 0.8151, 0.6734], ["Zr", 0.6504, 0.6794, 0.7016], ["O", 0.7807, 0.3829, 0.7868], ["O", 0.9721, 0.9938, 0.9582], ["Zr", 0.4669, 0.6408, 0.9333], ["Zr", 0.96, 0.456, 0.7657], ["O", 0.9852, 0.8082, 0.9073], ["O", 0.6966, 0.3575, 0.9591], ["O", 0.3697, 0.174, 0.9615], ["Ta", 0.2234, 0.4164, 0.8755], ["O", 0.151, 0.8453, 0.9636], ["O", 0.4482, 0.1424, 0.7246], ["Ta", 0.7177, 0.0302, 0.8346], ["O", 0.9477, 0.006, 0.8969], ["O", 0.7707, 0.0018, 0.9295], ["O", 0.4811, 0.3183, 0.7861], ["O", 0.8867, 0.2389, 0.9557], ["O", 0.905, 0.1251, 0.8221], ["O", 0.3289, 0.1161, 0.8628], ["O", 0.6403, 0.6142, 0.7927], ["O", 0.1645, 0.8361, 0.868], ["O", 0.762, 0.6272, 0.8515], ["Ta", 0.3469, 0.9915, 0.6972], ["O", 0.3059, 0.4728, 0.79], ["O", 0.9847, 0.2951, 0.7781], ["O", 0.4789, 0.8068, 0.9079], ["O", 0.3334, 0.6405, 0.9607], ["Ta", 0.3505, 0.2938, 0.9361], ["O", 0.8966, 0.9238, 0.7748], ["O", 0.4305, 0.7614, 0.7835], ["O", 0.6489, 0.4812, 0.7241], ["Zr", 0.8188, 0.8332, 0.928], ["Zr", 0.8294, 0.3663, 0.9316], ["O", 0.8379, 0.7878, 0.7229], ["Zr", 0.4793, 0.4985, 0.7676], ["Zr", 0.8439, 0.0725, 0.7651], ["O", 0.9982, 0.5155, 0.6759], ["Ta", 0.9519, 0.678, 0.8665], ["O", 0.4719, 0.4704, 0.9591], ["O", 0.9924, 0.5792, 0.8424], ["O", 0.8578, 0.6994, 0.9579], ["O", 0.18, 0.8397, 0.6767], ["Zr", 0.1154, 0.2722, 0.8112], ["O", 0.6712, 0.969, 0.7408], ["O", 0.6977, 0.0056, 0.8752], ["Ta", 0.3033, 0.7899, 0.8819], ["O", 0.541, 0.0056, 0.9563], ["O", 0.6844, 0.8564, 0.8224], ["O", 0.1328, 0.3238, 0.6756], ["O", 0.855, 0.3542, 0.7254], ["O", 0.3669, 0.4522, 0.9075], ["O", 0.4355, 0.0654, 0.7821], ["O", 0.9614, 0.1566, 0.7271], ["O", 0.5122, 0.6288, 0.7337], ["O", 0.3029, 0.6579, 0.6743], ["O", 0.5959, 0.1233, 0.8413], ["O", 0.9329, 0.718, 0.7858], ["Ta", 0.5092, 0.183, 0.875], ["O", 0.0591, 0.3234, 0.9001], ["O", 0.671, 0.2012, 0.9054], ["O", 0.9903, 0.5328, 0.9586], ["O", 0.9883, 0.6475, 0.7307], ["O", 0.1374, 0.6135, 0.7855], ["Zr", 0.5015, 0.9367, 0.7619], ["O", 0.4832, 0.0015, 0.673], ["Zr", 0.3178, 0.1488, 0.7637], ["Zr", 0.5699, 0.5024, 0.8737], ["O", 0.1656, 0.4561, 0.8357], ["O", 0.6507, 0.6675, 0.905], ["O", 0.1757, 0.159, 0.7888], ["O", 0.5011, 0.3192, 0.9036], ["O", 0.8458, 0.2066, 0.6738], ["Zr", 0.6027, 0.2489, 0.8047], ["O", 0.4144, 0.4873, 0.8521], ["O", 0.3357, 0.7551, 0.8401], ["O", 0.3321, 0.148, 0.6744], ["O", 0.3378, 0.851, 0.7258], ["Zr", 0.8056, 0.7664, 0.8125], ["O", 0.6426, 0.7724, 0.9587], ["O", 0.3585, 0.318, 0.7361], ["O", 0.9728, 0.864, 0.8447], ["Ta", 0.0311, 0.7079, 0.938], ["Zr", 0.113, 0.0196, 0.8727], ["Zr", 0.0032, 0.1587, 0.9293], ["O", 0.59, 0.3424, 0.8473], ["Ta", 0.6088, 0.0027, 0.9175], ["O", 0.161, 0.9628, 0.7408], ["Zr", 0.8174, 0.4957, 0.7016], ["Ta", 0.9757, 0.817, 0.75], ["O", 0.186, 0.2929, 0.9578], ["Zr", 0.1799, 0.6571, 0.7046], ["Ta", 0.2805, 0.6241, 0.8078]]}, "definitions": "The barrier for holes is the channel's valence edge less the insulator's, and that for electrons is the insulator's conduction edge less the channel's. By our own rule, the glass's valence edge passes over one filled level for every 20 anions, which in oxides usually puts it 0.2 to 0.7 eV under the highest, and with nitrogen can put it further. Its conduction edge passes over up to as many empty levels that are spread over fewer than ten atoms.", "run_times": ["r²SCAN and HSE06 on the channel's crystal (4 atoms): 11 s on 16 vCPUs (Intel Xeon).", "melt, quench and vibrations of the glass with PET-MAD, 6 runs (96 atoms): 2,016 to 2,925 s each on 4 vCPUs (AMD EPYC).", "r²SCAN relaxation of the glass in the DFT code, 6 runs (96 atoms): 234 to 653 s each on 16 vCPUs (AMD EPYC, Intel Xeon).", "levels of the glass in the DFT code, once with HSE06 and twice with dielectric-dependent PBE0, 6 runs (96 atoms): 194 to 673 s each on 16 vCPUs (AMD EPYC, Intel Xeon).", "melt and quench of the insulator on the channel with PET-MAD, 10 runs (273 atoms): 609 to 1,527 s each on 16 vCPUs (AMD EPYC, Intel Xeon).", "r²SCAN relaxation of the stack in the DFT code, 10 runs (363 atoms): 343 to 1,102 s each on 16 vCPUs (AMD EPYC, Intel Xeon)."]}